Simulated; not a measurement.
{"formula": "KCu4(AsO4)3", "space_group": "C2/c", "property": "relaxed structure and formation energy", "method": {"name": "r²SCAN", "program": "dft", "known_error": "On oxides and halides in our tests, it missed measured formation enthalpies by 0.07 eV per atom and volumes by 1% on average. Its competing phases and elements may have used any of our builds. Put on one zero, their energies agreed within 0.13 meV per atom in nine of ten, but about one magnetic run in fifty ended in another state."}, "notes": ["A learned potential took the relaxation's first steps, and DFT finished it. No distortion of lower symmetry was looked for, except any that an order of spins or orbitals brings, so the crystal may be unstable against one.", "The hull is built from a list of measured and predicted phases of these elements, in the same method. Most of those were relaxed by a learned potential and then loosely by DFT, which in a few left the potential's cell as it was.", "In our tests the cohesive energies of 22 transition metals missed by 0.4 eV per atom on average, and a compound carries its elements' errors in proportion.", "A label such as Cu1 counts that element's sites, in the structure's order.", "The formation energy is relative to bcc K, fcc Cu, black As (not its usual form) and O₂ molecules.", "Our list of phases has no other structure of this formula, so none was compared.", "Its gap is called direct or indirect in the zone of the magnetic cell, which is twice as large as the crystal's primitive cell and folds its bands.", "r²SCAN can choose the wrong magnetic order, or give one to a crystal that really has none."], "caution": "Some of these results are doubtful; see the notes after them.", "structure": {"cell": {"a": 12.295, "b": 12.421, "c": 7.425, "beta": 118.83}, "sites": [["K", "4e", 0, 0.0116, 0.25], ["Cu", "4e", 0, 0.4958, 0.25], ["Cu", "4e", 0, 0.7373, 0.25], ["Cu", "8f", 0.2247, 0.1568, 0.6434], ["As", "4e", 0, 0.2762, 0.25], ["As", "8f", 0.2328, 0.1195, 0.1237], ["O", "8f", 0.0479, 0.2022, 0.4645], ["O", "8f", 0.1015, 0.3768, 0.2583], ["O", "8f", 0.1144, 0.3862, 0.8231], ["O", "8f", 0.1465, 0.1674, 0.8811], ["O", "8f", 0.1823, 0.0046, 0.6351], ["O", "8f", 0.2226, 0.1944, 0.3048]], "relaxed_in": "r²SCAN", "before_relaxation": {"source": "a calculated one from the Materials Project", "space_group": "C2/c", "cell": {"a": 12.431, "b": 12.579, "c": 7.55, "beta": 118.67}, "sites": [["K", "4e", 0, 0.0123, 0.25], ["Cu", "4e", 0, 0.4949, 0.25], ["Cu", "4e", 0, 0.7375, 0.25], ["Cu", "8f", 0.225, 0.1573, 0.6444], ["As", "4e", 0, 0.2763, 0.25], ["As", "8f", 0.2327, 0.1194, 0.1239], ["O", "8f", 0.0479, 0.2032, 0.4664], ["O", "8f", 0.1022, 0.3787, 0.2587], ["O", "8f", 0.1126, 0.3867, 0.8201], ["O", "8f", 0.1465, 0.1675, 0.8804], ["O", "8f", 0.18, 0.0055, 0.6326], ["O", "8f", 0.2219, 0.1944, 0.307]]}}, "values": {"formation_energy_eV_per_atom": -1.209, "energy_above_hull_meV_per_atom": 0, "cohesive_energy_eV_per_atom": 4.17, "band_gap_eV": 1.2, "gap_is_direct": true, "least_direct_gap_eV": 1.2, "density_g_per_cm3": 4.75, "volume_Å3_per_atom": 12.42, "magnetic_order": "antiferromagnetic", "kind_of_order_is_decided_in_this_method": true, "net_moment_μB_per_formula_unit": 0.0, "dimensions_of_bonding": 3, "is_polar": false, "nearest_neighbours_Å": {"As–O": 1.68, "Cu–O": 1.92, "K–O": 2.65}, "neighbours": {"K": "8 O at 2.65 to 2.76 Å [2 more O at 3.43 Å]", "Cu1": "4 O at 1.92 Å [CuO₄ square, angles 79 to 102°]", "Cu2": "6 O (4 at 1.97 and 2 at 2.57 Å)", "Cu3": "6 O (4 at 1.94 to 2.01 and 2 at 2.39 to 2.55 Å)", "As1 and As2": "4 O at 1.68 to 1.75 Å [AsO₄ tetrahedron, angles 89 to 116°]", "O1 and O4": "1 As at 1.68 to 1.70 Å, 2 Cu (1 at 1.97 to 2.01 and 1 at 2.39 to 2.57 Å) and 1 K at 2.73 to 2.75 Å", "O2 and O3": "1 As at 1.72 to 1.75 Å and 2 Cu at 1.92 to 1.97 Å", "O5": "1 As at 1.68 Å, 1 Cu at 1.95 Å (As–O–Cu 142°) and 2 K at 2.65 and 2.76 Å", "O6": "1 As at 1.69 Å and 2 Cu at 1.94 and 2.55 Å"}, "shortest_distances_of_other_pairs_Å": {"Cu–Cu": 3.0, "K–Cu": 3.41, "K–K": 3.72}, "lowest_mixture_of_other_formulas": [{"formula": "Cu3(AsO4)2", "space_group": "P-1", "share_of_atoms": 0.65, "formation_energy_eV_per_atom": -1.077, "structure_is_from": "the Materials Project"}, {"formula": "KCuAsO4", "space_group": "P-1", "share_of_atoms": 0.35, "formation_energy_eV_per_atom": -1.428, "structure_is_from": "our own calculations"}], "energy_above_that_mixture_meV_per_atom": -9}, "notes_on_the_results": {"notes": ["Through its 4 O, Cu1 shares edges with 1 Cu and 1 As, and corners with 2 Cu (Cu–O–Cu 139°) and 2 As. Through its 6 O, Cu2 shares edges with 3 Cu, and corners with 6 As. Through its 6 O, Cu3 shares edges with 2 Cu, and corners with 1 Cu (Cu–O–Cu 139°) and 6 As. Through its 4 O, As1 shares an edge with 1 Cu, and corners with 6 Cu. Through its 4 O, As2 shares corners with 7 Cu. That count leaves out K.", "The relaxed crystal is itself among the listed phases, one from the Materials Project, and the Materials Project or the COD lists a sample in its space group.", "Without a U, the gap in r²SCAN of a compound with moments on an open d shell can be several times too narrow."]}, "run_times": {"relaxation_and_ground_state": ["The learned potential PET-MAD, first guess at the structure, which DFT may not use (40 atoms): 19 s on 4 vCPUs (AMD EPYC).", "r²SCAN single point, 3 runs (40 atoms, spin-polarised): from 48 s (24 k-points) to 2.1 min (75 k-points) on 4 vCPUs (Intel Xeon), summing to 5.0 min.", "r²SCAN single point, 2 runs (spin-polarised): 4 s (40 atoms, 96 k-points) and 5 s (80 atoms, 40 k-points) on one H100 GPU.", "r²SCAN relaxation, 2 runs (spin-polarised, 6 steps): 5 s (40 atoms, 36 k-points) and 5 s (80 atoms, 12 k-points) on one H100 GPU.", "r²SCAN relaxation (40 atoms, 24 k-points, spin-polarised, 5 steps): 2.0 min on 4 vCPUs (Intel Xeon Platinum 8488C).", "r²SCAN single point, 62 runs (light settings): from 10 s (40 atoms, 36 k-points) to 43 s (40 atoms, 36 k-points, spin-polarised) on 16 vCPUs (AMD EPYC), summing to 33 min.", "r²SCAN single point with band energies, 3 runs (80 atoms, 40 k-points, spin-polarised): from 76 s (bands at 10 k-points) to 3.1 min (bands at 53 k-points) on 16 vCPUs (AMD EPYC), summing to 6.9 min.", "Together these used 11 vCPU-hours and 19 s of an H100."]}}